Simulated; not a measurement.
{"formula": "YAlSe3", "space_group": "Pm", "property": "electric field gradients and quadrupole couplings", "method": {"name": "r²SCAN+rVV10", "program": "dft", "known_error": "In our tests on 74 crystals, 83 quadrupole couplings of various elements lay typically 10% from the measured ones, and within 25% four times in five, though small ones can be far off."}, "notes": ["The gradients are for atoms at rest. Vzz is the tensor's principal value of largest size. A coupling is the size of eQVzz/h, for the isotope's tabulated quadrupole moment Q (Stone, IAEA, INDC(NDS)-0833, 2021). A site's number counts its element's sites in the structure's order.", "The remaining notes are on the crystal's structure and ground state.", "The gap in r²SCAN+rVV10 is typically 20 to 30% too narrow, by our tests."], "caution": "Some of these results are doubtful; see the notes after them.", "structure": {"cell": {"a": 8.766, "b": 3.881, "c": 10.061, "beta": 115.1}, "sites": [["Y", "1a", 0, 0, 0], ["Y", "1a", 0.1222, 0, 0.6799], ["Al", "1b", 0.188, 0.5, 0.4057], ["Al", "1b", 0.6724, 0.5, 0.7602], ["Se", "1a", 0.2527, 0, 0.2954], ["Se", "1a", 0.7655, 0, 0.6714], ["Se", "1b", 0.1715, 0.5, 0.9094], ["Se", "1b", 0.3729, 0.5, 0.6656], ["Se", "1b", 0.7789, 0.5, 0.0187], ["Se", "1b", 0.9486, 0.5, 0.4546]], "relaxed_in": "r²SCAN+rVV10", "starting_structure": "a calculated one from the Alexandria database"}, "values": {"sites": {"Y1": {"Vzz_1e21_V_per_m2": 5.1, "asymmetry": 0.07}, "Y2": {"Vzz_1e21_V_per_m2": 6.02, "asymmetry": 0.57}, "Al1": {"Vzz_1e21_V_per_m2": -1.72, "asymmetry": 0.83, "Vzz_axis": "towards a neighbouring Se", "isotope": "27Al", "quadrupole_coupling_size_MHz": 6.09, "highest_NQR_line_MHz": 1.65}, "Al2": {"Vzz_1e21_V_per_m2": -0.99, "asymmetry": 0.02, "Vzz_axis": "towards a neighbouring Se", "isotope": "27Al", "quadrupole_coupling_size_MHz": 3.5, "highest_NQR_line_MHz": 1.05}, "Se1": {"Vzz_1e21_V_per_m2": 14.9, "asymmetry": 0.99}, "Se2": {"Vzz_1e21_V_per_m2": -12.4, "asymmetry": 0.79}, "Se3": {"Vzz_1e21_V_per_m2": -4.77, "asymmetry": 0.22}, "Se4": {"Vzz_1e21_V_per_m2": 11.4, "asymmetry": 0.7}, "Se5": {"Vzz_1e21_V_per_m2": 15.9, "asymmetry": 0.32}, "Se6": {"Vzz_1e21_V_per_m2": 13.5, "asymmetry": 0.07}}}, "ground_state": {"method": "r²SCAN+rVV10", "program": "dft", "energy_above_hull_meV_per_atom": 64, "magnetic_order": "none"}, "notes_on_the_results": {"notes": ["By Löwdin's projections, Al1's p orbital along the axis of Vzz holds 0.58 electrons, and the two across it 0.56 each on average; Al2's p orbital along the axis of Vzz holds 0.57 electrons, and the two across it 0.56 each on average. These counts move charge from anions to cations, so they compare only between sites with like neighbours, and to about 0.03 electron. In our tests an imbalance of under 0.2 electron followed the gradient poorly.", "Where the asymmetry is near 1, Vzz's sign and axis say little.", "The remaining notes are on the crystal's structure and ground state.", "Another structure of this formula, one from Alexandria in space group Pm too but with its atoms arranged differently, lies 39 meV per atom below the crystal."]}, "run_times": {"this_property": ["r²SCAN+rVV10 single point with electric field gradients (10 atoms, 120 k-points): 41 s on 4 vCPUs (Intel Xeon).", "r²SCAN+rVV10 single point (10 atoms, 120 k-points): 60 s on 4 vCPUs (Intel Xeon).", "Together these used 6.7 vCPU-minutes."]}}